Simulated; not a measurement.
{"formula": "MgZrN2", "space_group": "I4_1/amd", "property": "point defect", "of": {"defect": "Zr on Mg's site"}, "method": {"name": "HSE06 supercell at one k-point, with the atoms held where r²SCAN left them after a search in PBEsol, and corrected for its size", "program": "VASP 6.6.1, with our DFT code for the band gap and the permittivities, and pydefect 0.10.1 for the correction", "known_error": "This sort of defect wasn't checked systematically, but donors' levels deeper than 0.1 eV were 0.3 eV from measured ones on average, and anion vacancies' 0.5 eV."}, "notes": ["Charges from +2 to 0 were calculated, in a supercell of 80 atoms whose images lie 10.0 Å apart. There, at one mean-value k-point, away from Γ, VASP relaxed ten defect structures with PBEsol, and then, with r²SCAN, the best at each charge that the defect held. A relaxation stops, often at its first step in the second functional, once it is predicted to gain under 4 meV more in the first or 8 meV in the second, and that gain is counted. One that runs out of steps may have up to 50 meV left. The size correction (after Kumagai and Oba) uses a static permittivity of 42 to 56 by axis.", "Only the nearest neighbours are listed, so longer bonds may be left out.", "A shallow level's depth isn't the hybrid's own, since the model takes its mass and permittivity from the study in r²SCAN."], "caution": "Some of these results are doubtful; see the notes after them.", "structure": {"origin_choice": 2, "cell": {"a": 4.457, "c": 9.209}, "sites": [["Mg", "4a", 0, 0.75, 0.125], ["Zr", "4b", 0, 0.25, 0.375], ["N", "8e", 0, 0.25, 0.1347]], "relaxed_in": "r²SCAN", "starting_structure": "a calculated one from the Materials Project"}, "values": {"host_band_gap_eV": 1.6, "stable_charges": [2, 1, 0], "further_charges_may_be_stable": true, "transition_levels": [{"charges": "+2/+1", "above_valence_band_eV": 1.6, "below_conduction_band_eV": 0.0, "kind": "shallow donor"}, {"charges": "+1/0", "above_valence_band_eV": 1.6, "below_conduction_band_eV": 0.0, "kind": "shallow donor"}]}, "ground_state": {"method": "r²SCAN", "program": "our DFT code", "energy_above_hull_meV_per_atom": 0, "magnetic_order": "none"}, "notes_on_the_results": {"notes": ["VASP then ran HSE06 on two of the defect's structures and on the perfect cell, with the atoms held. Those are the states that were stable in r²SCAN or might become so, with any other spin that lay lowest in PBEsol but that neither of the two could hold, and the hybrid hasn't tested any other charge. The valence-band top is the perfect cell's highest level, moved by r²SCAN's step from its k-point to the true top, and the gap of 1.6 eV is HSE06's by our DFT code.", "As the Fermi level rises through the gap, the defect's charge goes from +2 to +1, then 0. (+2/+1) is shallow: no deeper state of its electron was found, and a hydrogen-like model with a calculated band mass of 0.29 free-electron masses binds it by under 0.01 eV. (+1/0) is shallow: no deeper state of its electron was found, and a hydrogen-like model with a calculated band mass of 0.29 free-electron masses binds it by under 0.01 eV. No negative state was found to be stable in the gap.", "Counting from the valence-band top, the study from r²SCAN's energies, in the same gap, has (+2/+1) shallow, under 0.01 eV from the conduction-band bottom by a hydrogen-like model; (+1/0) shallow, under 0.01 eV from the conduction-band bottom by a hydrogen-like model.", "At a charge of +2, it has 6 N at 2.19 to 2.31 Å, where Mg had 6 N at 2.23 to 2.39 Å.", "Where Zr has a partly filled d or f shell, its levels are less sure, since its structures and spins come from semilocal functionals, and a hybrid too can misplace such a shell. No run was made at a negative charge, since the search stops where PBEsol shows no level of the defect's own for more electrons, so such a state isn't ruled out.", "The remaining notes are on the crystal's structure and ground state.", "At its size, the gap in r²SCAN is typically 20 to 40% too narrow, by our tests, and can be under half the real one."]}, "run_times": {"this_property": ["Our DFT code, r²SCAN single point (8 atoms, 5×5×5 k-mesh): 2 s on 4 vCPUs (AMD EPYC 9R45).", "Our DFT code, HSE06 single point (8 atoms, 147 k-points): 9.7 min on 16 vCPUs (Intel Xeon).", "Our DFT code, r²SCAN single point with band energies (8 atoms, 245 k-points, bands at 4 k-points): 4 s on 4 vCPUs (Intel Xeon 6975P-C).", "Our DFT code, r²SCAN DFPT Γ-point phonons, permittivity and Born charges with their ground state (8 atoms, 245 k-points, 980-point k-mesh for the density and further k-points of its own for the field's response): 32 s on 16 vCPUs (Intel Xeon).", "pydefect, finite-size charge corrections, 9 runs: 2 to 4 s each on 4 vCPUs, summing to 23 s.", "Its runs, timed or not, include those on the perfect crystal, and the semilocal search for the defect's structures."]}}